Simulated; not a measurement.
{"formula": "Y4ZrSb5", "space_group": "I4/mmm", "property": "Bader charges", "method": {"name": "r²SCAN+rVV10, with Bader's analysis of the density", "program": "our DFT code", "known_error": "In our tests on over 100 crystals, our DFT code's and VASP's mean charges of an element differed by 0.01 e in the median, and by about 0.3 e at most, in perchlorates, where our DFT code's match a calculation with all the electrons."}, "notes": ["Sites are numbered by element in the order of the structure's list, and are given only where an element's atoms differ by 0.05 e or more.", "A Bader charge is not an oxidation state: in a salt it's usually smaller, and in an alloy it also counts how the atoms share the space.", "Our own script averages the atoms' charges, and gives any maximum of the density on a bond between two like atoms of a non-metal or metalloid to those atoms.", "Electrons between the atoms, as in an electride, count as an atom's unless the density has a maximum there.", "The values leave out spin–orbit coupling."], "values": {"mean_charges_e": {"Y": 1.71, "Zr": 1.58, "Sb": -1.69}, "charges_of_unlike_sites_e": {"Sb1": -1.55, "Sb2": -1.69, "Sb3": -1.75}, "mean_basin_volumes_Å3": {"Y": 16.5, "Zr": 17.5, "Sb": 40.1}}, "structure": {"cell": {"a": 4.315, "c": 30.496}, "sites": [["Y", "4e", 0, 0, 0.1986], ["Y", "4e", 0, 0, 0.4007], ["Zr", "2a", 0, 0, 0], ["Sb", "2b", 0, 0, 0.5], ["Sb", "4e", 0, 0, 0.0966], ["Sb", "4e", 0, 0, 0.3001]], "relaxed_in": "r²SCAN+rVV10", "starting_structure": "a calculated one from the Alexandria database"}, "ground_state": {"method": "r²SCAN+rVV10", "program": "our DFT code", "energy_above_hull_meV_per_atom": 40, "magnetic_order": "none"}, "run_times": {"this_property": ["Our DFT code, r²SCAN+rVV10 single point with Bader charges (10 atoms, 324 k-points): 27 s on 4 vCPUs (AMD EPYC)."]}}